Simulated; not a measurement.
{"formula": "Sb8Se3S9", "space_group": "P-1", "property": "point defect", "of": {"defect": "Sn on Sb's site", "site": ["Sb", "2i", 0.1396, 0.8228, 0.5312]}, "method": {"name": "HSE06 supercell at one k-point, with the atoms held where r²SCAN+rVV10 left them after a search in PBEsol, and corrected for its size", "program": "VASP 6.6.1, with our DFT code for the band gap and the permittivities, and pydefect 0.10.1 for the correction", "known_error": "Twenty donors' levels were 0.13 eV from measured ones on average, but the eight deeper than 0.1 eV were 0.3 off and the worst 1.2."}, "notes": ["Only the nearest neighbours are listed, so longer bonds may be left out.", "The remaining notes are on the crystal's structure and ground state.", "The gap in r²SCAN+rVV10 is typically 20 to 30% too narrow, by our tests."], "values": {"host_band_gap_eV": 1.68, "stable_charges": [1, -1], "transition_levels": [{"charges": "+1/-1", "above_valence_band_eV": 0.59, "below_conduction_band_eV": 1.09}]}, "structure": {"cell": {"a": 7.746, "b": 11.295, "c": 12.222, "alpha": 90.31, "beta": 108.35, "gamma": 90}, "sites": [["Sb", "2i", 0.0511, 0.4671, 0.3536], ["Sb", "2i", 0.113, 0.3342, 0.9701], ["Sb", "2i", 0.1396, 0.8228, 0.5312], ["Sb", "2i", 0.2049, 0.96, 0.1508], ["Sb", "2i", 0.3083, 0.0334, 0.8532], ["Sb", "2i", 0.3606, 0.168, 0.473], ["Sb", "2i", 0.3928, 0.6721, 0.0293], ["Sb", "2i", 0.4448, 0.5336, 0.6462], ["Se", "2i", 0.0186, 0.1958, 0.7832], ["Se", "2i", 0.0961, 0.8691, 0.944], ["Se", "2i", 0.2711, 0.3048, 0.2863], ["S", "2i", 0.0633, 0.0613, 0.3783], ["S", "2i", 0.1461, 0.3757, 0.5458], ["S", "2i", 0.187, 0.5591, 0.1204], ["S", "2i", 0.2284, 0.6893, 0.7044], ["S", "2i", 0.3143, 0.4431, 0.8739], ["S", "2i", 0.3492, 0.6203, 0.4515], ["S", "2i", 0.3983, 0.1231, 0.0468], ["S", "2i", 0.4345, 0.9414, 0.6212], ["S", "2i", 0.4776, 0.8063, 0.2051]], "relaxed_in": "r²SCAN+rVV10", "starting_structure": "an ordered model of a disordered alloy, made by putting other elements into a structure from the Materials Project or the Crystallography Open Database and relaxing it with the learned potential PET-OMat"}, "ground_state": {"method": "r²SCAN+rVV10", "program": "our DFT code", "energy_above_hull_meV_per_atom": 4, "magnetic_order": "none"}, "notes_on_the_results": {"notes": ["Charges from +1 to −1 were calculated, in a supercell of 80 atoms whose images lie 12.2 Å apart. There, at one mean-value k-point, away from Γ, VASP relaxed nine defect structures with PBEsol, and then, with r²SCAN+rVV10, the best at each charge that the defect held. A relaxation stops, often at its first step in the second functional, once it is predicted to gain under 4 meV more in the first or 8 meV in the second, and that gain is counted. One that runs out of steps may have up to 50 meV left. The size correction (after Kumagai and Oba) uses a static permittivity of 12 to 106 by axis. Of three sites it is on the one that is lowest at a charge of −1, by 0.03 and 0.12 eV in PBEsol. Its other charges were started only there, and on another site its levels may differ. Of the eight sites that Sb has, only three were calculated.", "VASP then ran HSE06 on four of the defect's structures and on the perfect cell, with the atoms held. Those are the states that were stable in r²SCAN or might become so, and the hybrid hasn't tested any other charge. The valence-band top is the perfect cell's highest level, moved by r²SCAN's step from its k-point to the true top, and the gap of 1.7 eV is HSE06's by our DFT code. These values leave out spin–orbit coupling, which narrows the ground state's gap by 0.04 eV.", "As the Fermi level rises through the gap, the defect's charge goes from +1 to −1. (+1/−1) lies 0.59 eV above the valence-band top and 1.09 eV below the conduction-band bottom. It takes more than one electron at once (negative U), and there the charge 0 lies 0.15 eV higher.", "Counting from the valence-band top, the study from r²SCAN+rVV10's energies, in the same gap, has (+1/−1) at 0.57 eV.", "At a charge of −1, it has 6 S at 2.68 to 3.18 Å, where Sb had 6 S at 2.52 to 3.23 Å. At a charge of +1, it has 5 S at 2.41 to 2.64 Å, where Sb had 3 S at 2.52 to 2.57 Å, and lies 0.5 Å off the site."]}, "run_times": {"this_property": ["Our DFT code, r²SCAN single point, 2 runs (40 atoms): 12 s (12 k-points) and 31 s (45 k-points) on 16 vCPUs (AMD EPYC).", "Our DFT code, r²SCAN single point with band energies, 6 runs (40 atoms): from 18 s (12 k-points, bands at 15 k-points) to 62 s (12 k-points, bands at 69 k-points) on 16 vCPUs (AMD EPYC), summing to 3.8 min.", "Our DFT code, HSE06 single point with band energies (40 atoms, 6 k-points, bands at 5 k-points): 7.8 min on 32 vCPUs (AMD EPYC).", "Our DFT code, r²SCAN DFPT Γ-point phonons, permittivity and Born charges with their ground state (40 atoms, 24 k-points, further k-points of its own for the field's response): 13 min on 16 vCPUs (AMD EPYC).", "Our DFT code, r²SCAN DFPT Γ-point phonons with their ground state (40 atoms, 90 k-points): 33 min on 16 vCPUs (AMD EPYC).", "pydefect, finite-size charge corrections, 17 runs: 2 to 6 s each on 4 vCPUs (AMD EPYC), summing to 64 s.", "Its runs, timed or not, include those on the perfect crystal, and the semilocal search for the defect's structures."]}}